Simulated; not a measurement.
{"material": "amorphous SiO₂/largely crystalline HfO₂ with an oxide layer of Sm", "family": "dipole layers between amorphous silica and largely crystalline hafnia", "design": {"dopant": "Sm", "codopant": null, "share": 50}, "added_cations_1e14_per_cm2": {"Sm": 7.26}, "method": "Learned potentials made this structure. NEP89 quenched the two films, and PET-MAD relaxed them, and then, with every mass set to 25 u, melted the middle of the stack at 5000 K, held it at 3200 K for 4.5 ps, cooled it to 1400 K in 9 ps and then to 100 K, and relaxed it. r²SCAN in our DFT code at 500 eV (PAW, Γ point, dipole correction) then relaxed it for up to 12 steps, towards 0.12 eV/Å. Atoms tagged 0 stayed where the potentials put them, and those tagged 2 moved as one body. The undoped stacks' and crystalline oxides' values were calculated beforehand in our DFT code, with the same PAW files. A threshold shift is the vacuum step of a blank, which is the same stack with a layer of HfO₂, less this stack's. The learned potential is poor for open 4f shells, so it melted Y in place of Sm, and only the DFT relaxation tells the two apart. There Sm is trivalent, with its 4f electrons held in the core, so their levels are left out of the gap.", "check_against_measurements": "This method missed its check: for six elements, differences between mean shifts were 0.32 V off, where 0.25 was allowed and predicting no change gives 0.44. That supports a large change's direction, and not its size. The other quantities are unchecked. No measured shift was compared for Sm.", "limits": "There is no silicon channel, gate metal or fixed charge, and the layer was put at the interface by hand. The potentials have no explicit long-range electrostatics. PET-MAD's energies favour large dipoles more than r²SCAN's do, so it probably exaggerates differences between layers. The slab's free faces can set its gap. The melt's height is fixed by an assumed volume for each oxide, which the added thickness mostly repeats.", "note": "This is one small glass. Its step scatters from glass to glass by 0.6 to 1.2 V, depending on the layer, so only the mean of many is a prediction. A state's shares are as our DFT code divides it among the atoms, and another division would give other shares.", "caution": "Some of these results are doubtful; see the notes after them.", "zero_of_the_shifts": "The blank only adds HfO₂ to HfO₂, which should shift nothing, yet its vacuum step lies 0.26 ± 0.05 V from that of the stack with no layer, for an unknown cause. So the zero of these shifts is unsure by about that much, and those from the blank were mostly more negative than the measured ones.", "threshold_shift_of_all_cells_V": {"mean": -0.612, "standard_error": 0.08, "cells": 127, "mean_from_the_stack_with_no_layer": -0.344}, "r2SCAN": {"vacuum_step_hafnia_less_silica_eV": -0.398, "slab_gap_eV": 3.425, "highest_filled_state_shares": {"O": 0.94, "Si": 0.0, "Hf": 0.04, "Sm": 0.02}, "lowest_empty_state_shares": {"O": 0.55, "Si": 0.45, "Hf": 0.0, "Sm": 0.0}, "threshold_shift_V": -0.997, "largest_force_left_eV_per_angstrom": 0.287, "dopants": {"Sm": {"effective_coordination_number": 5.69, "oxygen_bond_angstrom": 2.342, "share_of_its_oxygens_on_Si": 0.59, "share_of_its_oxygens_on_Hf": 0.53}}, "Si_O_Si_bridges": 38, "oxygens_on_one_Si": 19, "O_O_bonds": 0}, "structure_from_the_learned_potentials": {"cell_angstrom": [10.5, 10.5, 29.0], "elements": "O O Si O Si O O O O O Si Si O O O O O O O Si O O Si O O O O O Si O O O O Si O Si O Si O O Si O O O Si O O O Si O Si Si Si Si Si O O O O O O O O O Si Si Si Si O Si O Si O O O Hf O O O O O O O Hf Hf O O O O O Hf Hf O O O O O O Hf Hf O O Hf O Hf O O Hf Hf O Hf Hf O O Hf O Hf O O Hf O O O O O O Hf O Hf O O Hf O O O Hf O Hf Hf O O Hf Hf O Sm O Sm O O O O Sm Sm O O Sm Sm O O Sm O O O Sm", "tags": "11101100100001111100010011001010101110101001101101000000001100000111111121221212111222211121221111211111122112211222122221212222112211121122211211111111111111111111", "positions_angstrom": [[0.636, 3.649, 13.987], [1.221, 4.632, 9.877], [1.397, 0.707, 9.272], [2.556, 7.418, 8.581], [0.953, 3.923, 12.389], [6.461, 0.301, 14.162], [2.048, 0.667, 7.754], [3.734, 3.728, 5.821], [1.359, 9.636, 9.674], [0.396, 8.59, 7.537], [4.088, 7.032, 8.231], [5.14, 9.681, 6.702], [4.251, 5.845, 7.144], [2.463, 3.201, 12.352], [2.468, 0.563, 13.124], [7.102, 4.465, 12.415], [0.394, 7.247, 9.904], [2.744, 8.339, 14.032], [7.866, 5.01, 7.432], [4.957, 4.532, 6.505], [5.914, 10.472, 7.904], [8.276, 10.428, 9.099], [1.022, 4.642, 8.395], [4.654, 8.32, 7.441], [8.333, 1.841, 10.805], [6.245, 8.917, 10.036], [7.579, 8.41, 7.732], [7.849, 2.363, 8.171], [9.567, 1.794, 11.955], [9.134, 9.117, 5.66], [10.449, 3.058, 11.493], [1.551, 3.405, 7.483], [7.173, 4.405, 9.785], [1.189, 8.236, 8.885], [8.372, 1.21, 15.723], [10.478, 6.618, 11.378], [4.377, 7.903, 11.853], [7.139, 3.821, 8.251], [0.949, 5.515, 12.156], [9.204, 5.132, 5.289], [5.513, 3.149, 15.88], [6.347, 9.361, 5.627], [3.873, 10.435, 6.029], [10.401, 7.813, 12.428], [3.98, 7.42, 13.423], [7.524, 7.031, 5.546], [6.701, 6.69, 11.36], [10.303, 0.41, 12.033], [2.306, 0.413, 6.171], [2.33, 1.386, 10.431], [7.704, 5.474, 5.883], [7.001, 9.549, 8.727], [0.225, 5.644, 5.676], [2.143, 3.384, 5.941], [7.676, 8.526, 6.107], [5.615, 3.677, 7.722], [6.231, 4.824, 5.477], [2.024, 1.841, 5.437], [4.895, 6.706, 9.559], [10.387, 1.425, 9.11], [0.423, 7.21, 5.22], [0.58, 5.734, 7.27], [1.295, 9.807, 5.505], [1.266, 4.502, 5.112], [0.193, 8.676, 5.945], [5.541, 7.615, 10.747], [7.554, 5.303, 11.118], [8.752, 1.446, 9.251], [9.092, 5.784, 11.072], [7.732, 10.354, 15.11], [4.567, 1.658, 12.159], [2.949, 1.623, 11.964], [9.235, 6.903, 22.054], [3.928, 0.889, 20.285], [7.486, 9.656, 23.827], [5.738, 8.367, 23.447], [7.31, 9.522, 16.512], [2.24, 4.383, 21.864], [3.922, 6.202, 20.243], [3.989, 1.973, 23.886], [9.552, 4.057, 18.881], [1.704, 4.079, 19.013], [3.812, 5.804, 13.627], [9.242, 3.124, 23.452], [0.487, 0.539, 22.353], [5.743, 4.375, 21.867], [0.491, 1.973, 23.881], [9.252, 1.156, 18.315], [9.483, 9.09, 18.318], [5.728, 0.648, 18.363], [9.236, 8.368, 23.446], [9.088, 7.558, 19.762], [3.983, 9.657, 23.822], [7.487, 7.216, 23.874], [4.28, 8.577, 19.356], [3.72, 9.716, 16.482], [6.437, 3.182, 17.197], [7.552, 0.897, 20.254], [7.487, 5.784, 22.347], [7.676, 10.275, 18.369], [7.57, 6.251, 20.317], [9.074, 6.414, 18.165], [5.766, 7.15, 19.791], [1.875, 9.205, 18.53], [2.373, 7.616, 19.792], [3.984, 7.218, 23.873], [3.987, 4.413, 23.819], [2.3, 2.425, 19.877], [0.507, 0.207, 17.564], [0.483, 9.658, 23.818], [3.986, 5.786, 22.347], [9.711, 2.626, 15.234], [7.206, 8.611, 19.406], [7.491, 1.971, 23.888], [3.988, 0.539, 22.359], [0.489, 4.414, 23.815], [7.706, 4.754, 17.854], [5.741, 9.626, 21.869], [2.238, 6.906, 22.049], [5.742, 3.121, 23.454], [2.24, 1.653, 22.065], [8.802, 2.162, 13.33], [5.737, 6.9, 22.057], [4.684, 4.601, 15.95], [2.235, 9.629, 21.863], [9.24, 4.378, 21.864], [2.24, 3.125, 23.45], [5.74, 1.65, 22.072], [3.786, 10.29, 18.386], [4.208, 3.248, 19.399], [9.238, 1.654, 22.068], [7.489, 0.536, 22.36], [0.48, 1.561, 20.318], [7.263, 3.393, 19.585], [2.019, 4.453, 16.488], [2.236, 8.37, 23.443], [2.348, 6.602, 18.102], [5.763, 2.091, 19.811], [0.486, 5.788, 22.342], [7.492, 4.412, 23.822], [9.231, 9.629, 21.867], [9.128, 2.432, 19.898], [0.451, 5.062, 17.573], [0.488, 7.218, 23.869], [6.611, 2.273, 12.745], [4.328, 2.088, 15.481], [9.001, 7.75, 16.265], [0.585, 1.599, 16.12], [2.253, 1.212, 18.252], [0.603, 9.432, 15.994], [6.412, 3.393, 14.562], [4.266, 10.441, 14.492], [2.888, 3.94, 14.666], [0.484, 6.946, 20.216], [0.378, 6.669, 16.258], [3.748, 4.886, 18.077], [6.192, 5.705, 14.397], [5.3, 7.797, 14.294], [5.883, 5.848, 18.335], [0.489, 9.513, 13.485], [7.516, 6.022, 16.052], [8.825, 9.321, 14.477], [9.386, 4.133, 16.47], [2.138, 7.984, 16.312]]}, "structure_after_r2SCAN": {"cell_angstrom": [10.5, 10.5, 29.0], "elements": "O O Si O Si O O O O O Si Si O O O O O O O Si O O Si O O O O O Si O O O O Si O Si O Si O O Si O O O Si O O O Si O Si Si Si Si Si O O O O O O O O O Si Si Si Si O Si O Si O O O Hf O O O O O O O Hf Hf O O O O O Hf Hf O O O O O O Hf Hf O O Hf O Hf O O Hf Hf O Hf Hf O O Hf O Hf O O Hf O O O O O O Hf O Hf O O Hf O O O Hf O Hf Hf O O Hf Hf O Sm O Sm O O O O Sm Sm O O Sm Sm O O Sm O O O Sm", "tags": "11101100100001111100010011001010101110101001101101000000001100000111111121221212111222211121221111211111122112211222122221212222112211121122211211111111111111111111", "positions_angstrom": [[0.536, 3.772, 13.838], [1.311, 4.68, 9.862], [1.363, 0.72, 9.239], [2.556, 7.418, 8.581], [0.838, 4.086, 12.255], [6.583, 0.412, 13.909], [2.048, 0.667, 7.754], [3.734, 3.728, 5.821], [1.379, 9.648, 9.661], [0.396, 8.59, 7.537], [4.088, 7.032, 8.231], [5.14, 9.681, 6.702], [4.251, 5.845, 7.144], [2.33, 3.357, 12.115], [2.492, 0.779, 12.929], [7.282, 4.532, 12.395], [0.366, 7.289, 9.869], [2.686, 8.466, 13.686], [7.866, 5.01, 7.432], [4.957, 4.532, 6.505], [5.914, 10.472, 7.904], [8.28, 10.422, 9.089], [1.022, 4.642, 8.395], [4.654, 8.32, 7.441], [8.305, 1.866, 10.746], [6.295, 8.922, 10.04], [7.579, 8.41, 7.732], [7.849, 2.363, 8.171], [9.595, 1.898, 11.823], [9.134, 9.117, 5.66], [10.246, 3.303, 11.379], [1.551, 3.405, 7.483], [7.127, 4.415, 9.779], [1.189, 8.236, 8.885], [8.316, 1.251, 15.81], [10.372, 6.763, 11.333], [4.327, 8.048, 11.652], [7.139, 3.821, 8.251], [0.841, 5.683, 12.093], [9.204, 5.132, 5.289], [5.673, 3.295, 15.705], [6.347, 9.361, 5.627], [3.873, 10.435, 6.029], [10.198, 7.956, 12.354], [3.922, 7.515, 13.184], [7.524, 7.031, 5.546], [6.604, 6.674, 11.424], [10.484, 0.622, 11.641], [2.306, 0.413, 6.171], [2.352, 1.502, 10.254], [7.704, 5.474, 5.883], [7.001, 9.549, 8.727], [0.225, 5.644, 5.676], [2.143, 3.384, 5.941], [7.676, 8.526, 6.107], [5.615, 3.677, 7.722], [6.231, 4.824, 5.477], [2.024, 1.841, 5.437], [4.961, 6.686, 9.507], [10.368, 1.444, 9.0], [0.423, 7.21, 5.22], [0.58, 5.734, 7.27], [1.295, 9.807, 5.505], [1.266, 4.502, 5.112], [0.193, 8.676, 5.945], [5.542, 7.635, 10.684], [7.552, 5.357, 11.054], [8.75, 1.439, 9.213], [9.023, 5.943, 10.886], [7.779, 10.474, 14.927], [4.533, 1.92, 11.941], [2.92, 1.829, 11.759], [9.468, 7.232, 21.68], [4.176, 1.118, 19.875], [7.718, 9.985, 23.453], [5.971, 8.696, 23.074], [7.359, 9.517, 16.216], [2.473, 4.712, 21.49], [4.171, 6.526, 19.897], [4.222, 2.302, 23.512], [9.843, 4.438, 18.741], [1.924, 4.25, 18.737], [3.805, 5.919, 13.364], [9.475, 3.454, 23.078], [0.72, 0.868, 21.979], [5.976, 4.704, 21.493], [0.724, 2.302, 23.507], [9.527, 1.505, 17.987], [9.715, 9.438, 17.987], [5.937, 0.845, 17.92], [9.469, 8.697, 23.072], [9.303, 7.939, 19.451], [4.216, 9.987, 23.448], [7.72, 7.545, 23.5], [4.486, 8.835, 18.958], [3.859, 9.932, 16.149], [6.168, 3.385, 17.252], [7.749, 1.23, 19.834], [7.72, 6.113, 21.974], [7.92, 10.624, 17.907], [7.818, 6.541, 19.913], [9.335, 6.739, 17.87], [6.006, 7.525, 19.448], [2.082, 9.454, 18.224], [2.59, 7.901, 19.493], [4.217, 7.547, 23.5], [4.22, 4.742, 23.445], [2.535, 2.603, 19.548], [0.721, 0.425, 17.281], [0.716, 9.988, 23.444], [4.219, 6.116, 21.974], [9.646, 2.78, 15.124], [7.452, 8.96, 19.062], [7.724, 2.3, 23.514], [4.221, 0.868, 21.986], [0.722, 4.743, 23.441], [7.988, 5.173, 17.731], [5.974, 9.955, 21.495], [2.471, 7.235, 21.676], [5.975, 3.451, 23.08], [2.473, 1.983, 21.691], [8.897, 2.039, 13.269], [5.97, 7.229, 21.683], [4.876, 4.755, 15.578], [2.468, 9.958, 21.49], [9.472, 4.708, 21.49], [2.473, 3.454, 23.076], [5.973, 1.98, 21.698], [4.014, 10.547, 18.027], [4.385, 3.56, 19.396], [9.471, 1.983, 21.694], [7.722, 0.866, 21.987], [0.709, 1.711, 19.96], [7.552, 3.713, 19.245], [2.218, 4.608, 16.278], [2.469, 8.699, 23.069], [2.438, 6.763, 17.884], [6.008, 2.422, 19.243], [0.719, 6.118, 21.968], [7.725, 4.741, 23.448], [9.464, 9.958, 21.493], [9.38, 2.717, 19.581], [0.697, 5.3, 17.379], [0.721, 7.547, 23.496], [6.639, 2.36, 12.627], [4.554, 2.251, 15.118], [9.23, 7.93, 15.869], [0.644, 1.756, 15.756], [2.488, 1.474, 17.856], [0.771, 9.596, 15.723], [6.87, 3.462, 14.639], [4.362, 10.469, 14.115], [2.954, 3.941, 14.427], [0.689, 7.293, 19.899], [0.593, 6.749, 15.895], [4.031, 5.09, 17.844], [6.335, 5.896, 14.177], [5.187, 8.007, 14.093], [6.122, 6.228, 17.993], [0.594, 9.743, 13.271], [7.713, 6.218, 15.806], [8.944, 9.634, 14.203], [9.469, 4.304, 16.364], [2.356, 8.108, 16.032]]}, "notes_on_the_results": {"known_limit": "Where our DFT code holds a lanthanide's 4f shell in the core, it uses pslibrary's PAW files with an added f projector. That projector was set by agreement with VASP, so a repeat in VASP isn't wholly independent. "}, "run_times": ["melt and quench of 2 cells with the learned potential PET-MAD, 64 runs (164 atoms): 2,172 to 5,386 s each on 4 vCPUs (AMD EPYC, Intel Xeon).", "r²SCAN relaxation in our DFT code, 128 runs (164 atoms): 154 to 1,190 s each on 16 vCPUs (AMD EPYC, Intel Xeon).", "HSE06 single point in our DFT code, 4 runs (164 atoms): 457 to 624 s each on 16 vCPUs (AMD EPYC)."]}